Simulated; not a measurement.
{"formula": "La3Cu2Ga9", "space_group": "Immm", "property": "orbital make-up of the electronic states", "method": {"name": "r²SCAN, with Löwdin's projections of the states", "program": "our DFT code", "known_error": "In our tests on 61 crystals, our DFT code and VASP agreed within 0.05 eV on a centre and 1 point on a share nine times in ten, but another choice of orbitals often changes a share by 10 to 60% of itself, and typically moves a centre by 0.1 eV, or by 0.3 for an early metal's d and 0.7 for a metal's p."}, "notes": ["Our DFT code projects the states on free atoms' orbitals, made orthogonal by Löwdin's method, and our own script averages over energy, so counts and shares are approximate.", "A shell's centre is the mean energy of the middle 80% of its filled states, over all its element's atoms, and its marks are the means around their 10% and 90% points. Its count includes its share of the bonds, so a formally empty shell has one too.", "Energies are from the Fermi level, and states are counted down to −12 eV, or −17 for La 5d, Ga 4s and Ga 4p. A shell may have gaps between its marks, so its centre is a mean and needn't be a level. Weight in a distant band can pull a mark far out, and the centre too.", "Densities of states are of both spins, and are converged to about 5%, except beside narrow peaks and in dips. Those at the Fermi level are averaged over about 0.1 eV, so beside a steep edge they take in its tail.", "The rest of the states lies in shells that aren't named, such as most elements' outer s, or in no orbital, as between the atoms. Most metals' empty p shells aren't projected on, so their neighbours' counts and shares take in part of that weight.", "The d shell of La is wide enough to take in part of the neighbours' states, so its weight in the filled states and at the Fermi level can be too high.", "The f shell of La is empty in the free atom, so its count is mixed in from other states, and its weight in the filled states and at the Fermi level depends much on the projection."], "values": {"filled_shells": {"La 5d": {"electrons_per_atom": 2.3, "centre_eV": -2.53, "lower_mark_eV": -7.3, "upper_mark_eV": -0.4}, "La 4f": {"electrons_per_atom": 0.2, "centre_eV": -1.82, "lower_mark_eV": -5.0, "upper_mark_eV": -0.2}, "Cu 3d": {"electrons_per_atom": 9.7, "centre_eV": -3.31, "lower_mark_eV": -4.0, "upper_mark_eV": -2.5}, "Ga 4s": {"electrons_per_atom": 1.1, "centre_eV": -6.54, "lower_mark_eV": -9.2, "upper_mark_eV": -2.2}, "Ga 4p": {"electrons_per_atom": 2.1, "centre_eV": -3.16, "lower_mark_eV": -7.6, "upper_mark_eV": -0.8}}, "states_at_the_fermi_level_per_eV_per_atom": 0.43, "mean_states_per_eV_per_atom_in_ranges_from_the_fermi_level": {"−1.5 to 0 eV": 0.44, "−0.3 to 0 eV": 0.36, "0 to 0.3 eV": 0.44, "0 to 1.5 eV": 0.42}, "shares_at_the_fermi_level_percent": {"La 5d": 41, "Ga 4p": 35, "Ga 4s": 9, "La 4f": 4, "Cu 3d": 4, "the rest": 6}, "states_at_the_fermi_level_per_eV_per_atom_of_its_element": {"La 5d": 0.82, "La 4f": 0.089, "Cu 3d": 0.13, "Ga 4s": 0.062, "Ga 4p": 0.23}}, "structure": {"cell": {"a": 4.349, "b": 9.945, "c": 12.689}, "sites": [["La", "2a", 0, 0, 0], ["La", "4i", 0, 0, 0.3182], ["Cu", "4h", 0, 0.2266, 0.5], ["Ga", "2d", 0.5, 0, 0.5], ["Ga", "8l", 0, 0.2749, 0.1315], ["Ga", "8l", 0, 0.3667, 0.3367]], "relaxed_in": "r²SCAN", "starting_structure": "a calculated one from the Alexandria database"}, "ground_state": {"method": "r²SCAN", "program": "our DFT code", "energy_above_hull_meV_per_atom": 84, "magnetic_order": "none"}, "notes_on_the_results": {"notes": ["Within 1.5 eV of the Fermi level the density of states, per eV and atom and averaged over about 0.1 eV, is highest (0.71) at the upper end of that range. Within 1.5 eV of the Fermi level it is lowest (0.25) at +0.45 eV."]}, "run_times": {"this_property": ["Our DFT code, r²SCAN single point with density of states (14 atoms, 9×9×9 k-mesh, 17×17×17 k-mesh for the density of states): 1.9 min on 16 vCPUs (AMD EPYC)."]}}